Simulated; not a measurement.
{"material": "amorphous BeO on Si", "family": "amorphous insulators on silicon, germanium and other cubic channels", "design": {"channel": "Si", "host": "Be", "guest": null, "share": 0.2, "nitrogen": 0}, "what": "one periodic stack of amorphous BeO and Si(001), with two interfaces", "formula": "Be84O100Si88", "method": "A stack is periodic, with two abrupt interfaces on Si(001), and has no native oxide, interlayer, hydrogen or fixed charge. The insulator has just enough extra anions to take the electrons of the faces' cut bonds. The insulator was melted and quenched between the faces by the learned potential PET-MAD, with every mass set to 25 u, under restraints that keep the channel whole, its back bonds free of anions, the anions apart and the film unpolarised. Then r²SCAN relaxed it for up to about eight steps at one k-point, with the channel's inner planes held, and lined up the two sides by the potentials at their atoms. The insulator's edges are medians over 6 cells of the glass alone, which PET-MAD quenched and r²SCAN relaxed. They are from PBE0 with 1/ε∞ of exact exchange, in one snapshot of PET-MAD's zero-point and 300 K vibrations. The channel's edges are HSE06's at r²SCAN's lattice, with the valence edge raised as spin–orbit coupling raises r²SCAN's. The code is our DFT code, but for the channel's lattice and spin–orbit shift and the glass's ε∞, which are VASP's.", "check_against_measurements": {"summary": "This method failed its check, against internal photoemission from one group on 12 channels and photoemission from seven groups on silicon. Between channels, a change in the insulator's conduction edge over the channel's valence edge was 0.68 eV off (root mean square), where 0.5 was allowed and predicting no change gives 0.70. A change of insulator was 0.69 eV off for electrons, against 0.64, and 0.87 for holes, against 0.92. Without silica, both were about twice as far off as predicting no change. Against internal photoemission, the conduction edges of insulators other than silica lay 0.5 eV too low on silicon, on average, and 0.5 eV too high on germanium. Barriers for holes were 0.7 eV too high on average, and Al₂O₃'s and HfO₂'s on silicon 0.9 to 2.3 eV too high. Nine of the alloy channels weren't compared, SiGe among them. The channel's gap, which the barrier for electrons subtracts, is unchecked, as are the density, the permittivity and the bonds.", "properties": {}}, "caveats": ["The potential feels no long-range field, and it sets where the ions near the interface end up, and so the interface's dipole. Melting eight pairs again in r²SCAN moved their mean barriers by up to 0.7 eV, and the standard errors leave that out.", "A stack has a gap if r²SCAN gives it over 0.3 eV at its one k-point. The others are averaged in, and the mean is unsound if they are the majority.", "By our own rule, a cell is partly crystallised if its cations' strongest Bragg peak is over half a perfect crystal's. Glassy ones have 0.15 to 0.4 of it, and some lie between.", "The hybrid's gaps of these glasses can miss those of real films by about 2 eV either way. Silica's is 9.9 eV against a measured 8.9 (Afanas'ev and Stesmans, 2000)."], "this_stack": {"electron_barrier_ev": 2.443, "hole_barrier_ev": 4.775, "r2scan_gap_at_one_k_point_ev": 1.273}, "mean_of_all_stacks": {"electron_barrier_ev": 2.825, "hole_barrier_ev": 4.393, "percent_with_a_gap": 90.0}, "partly_crystallised": false, "strongest_bragg_peak_of_the_cations": 0.357, "mean_atom_of_the_channel_faces": {"bonds_to_insulator_anions": 2.0, "bonds_to_insulator_cations": 0.0, "bonds_along_the_face": 0.0, "share_with_under_four_bonds": 0.0}, "largest_force_left_ev_angstrom": 0.098, "quench_ps": 15.0, "structure_from_learned_potential": {"lattice_angstrom": [[10.88, 0.0, 0.0], [0.0, 10.88, 0.0], [0.0, 0.0, 30.308]], "sites_fractional": [["Si", 0.0175, 0.033, 0.448], ["Si", 0.2256, 0.2408, 0.4439], ["Si", 0.0259, 0.5161, 0.4424], ["Si", 0.235, 0.7203, 0.4458], ["Si", 0.5286, 0.0383, 0.449], ["Si", 0.7317, 0.2513, 0.4543], ["Si", 0.524, 0.5291, 0.4449], ["Si", 0.7327, 0.7328, 0.4553], ["Si", 0.1283, 0.3793, 0.3972], ["Si", 0.3806, 0.1346, 0.4044], ["Si", 0.1253, 0.8778, 0.4073], ["Si", 0.3843, 0.6336, 0.4005], ["Si", 0.6328, 0.3847, 0.4039], ["Si", 0.8725, 0.139, 0.4064], ["Si", 0.6321, 0.8824, 0.4083], ["Si", 0.8755, 0.6324, 0.4062], ["Si", 0.9984, 0.2514, 0.3577], ["Si", 0.2534, 0.0019, 0.361], ["Si", 0.0003, 0.7555, 0.3604], ["Si", 0.2586, 0.5049, 0.357], ["Si", 0.5042, 0.2578, 0.3593], ["Si", 0.7548, 0.0037, 0.361], ["Si", 0.5081, 0.7622, 0.3591], ["Si", 0.7573, 0.5055, 0.3591], ["Si", 0.125, 0.125, 0.3141], ["Si", 0.375, 0.375, 0.3141], ["Si", 0.125, 0.625, 0.3141], ["Si", 0.375, 0.875, 0.3141], ["Si", 0.625, 0.125, 0.3141], ["Si", 0.875, 0.375, 0.3141], ["Si", 0.625, 0.625, 0.3141], ["Si", 0.875, 0.875, 0.3141], ["Si", 0.0, 0.0, 0.2692], ["Si", 0.25, 0.25, 0.2692], ["Si", 0.0, 0.5, 0.2692], ["Si", 0.25, 0.75, 0.2692], ["Si", 0.5, 0.0, 0.2692], ["Si", 0.75, 0.25, 0.2692], ["Si", 0.5, 0.5, 0.2692], ["Si", 0.75, 0.75, 0.2692], ["Si", 0.125, 0.375, 0.2244], ["Si", 0.375, 0.125, 0.2244], ["Si", 0.125, 0.875, 0.2244], ["Si", 0.375, 0.625, 0.2244], ["Si", 0.625, 0.375, 0.2244], ["Si", 0.875, 0.125, 0.2244], ["Si", 0.625, 0.875, 0.2244], ["Si", 0.875, 0.625, 0.2244], ["Si", 0.0, 0.25, 0.1795], ["Si", 0.25, 0.0, 0.1795], ["Si", 0.0, 0.75, 0.1795], ["Si", 0.25, 0.5, 0.1795], ["Si", 0.5, 0.25, 0.1795], ["Si", 0.75, 0.0, 0.1795], ["Si", 0.5, 0.75, 0.1795], ["Si", 0.75, 0.5, 0.1795], ["Si", 0.125, 0.125, 0.1346], ["Si", 0.375, 0.375, 0.1346], ["Si", 0.125, 0.625, 0.1346], ["Si", 0.375, 0.875, 0.1346], ["Si", 0.625, 0.125, 0.1346], ["Si", 0.875, 0.375, 0.1346], ["Si", 0.625, 0.625, 0.1346], ["Si", 0.875, 0.875, 0.1346], ["Si", 0.0032, 0.9971, 0.0874], ["Si", 0.2531, 0.2418, 0.0873], ["Si", 0.0057, 0.4923, 0.0901], ["Si", 0.2493, 0.754, 0.0896], ["Si", 0.4997, 0.0045, 0.087], ["Si", 0.7408, 0.2568, 0.0905], ["Si", 0.5034, 0.502, 0.0897], ["Si", 0.7558, 0.7437, 0.0889], ["Si", 0.1214, 0.3607, 0.0434], ["Si", 0.381, 0.1325, 0.0356], ["Si", 0.1345, 0.8738, 0.0388], ["Si", 0.3795, 0.6301, 0.0471], ["Si", 0.6207, 0.3809, 0.041], ["Si", 0.8661, 0.1285, 0.0502], ["Si", 0.6268, 0.8686, 0.0466], ["Si", 0.8899, 0.6187, 0.044], ["Si", 0.9682, 0.2529, 0.9991], ["Si", 0.2813, 0.979, 0.9906], ["Si", 0.0492, 0.7028, 0.9987], ["Si", 0.2548, 0.4959, 0.008], ["Si", 0.4685, 0.3012, 0.9895], ["Si", 0.7417, 0.0064, 0.0055], ["Si", 0.4854, 0.7695, 0.9996], ["Si", 0.782, 0.4764, 0.0003], ["O", 0.7777, 0.6942, 0.7966], ["Be", 0.1988, 0.0455, 0.578], ["O", 0.634, 0.5512, 0.7449], ["O", 0.8367, 0.909, 0.5685], ["O", 0.0438, 0.6759, 0.6786], ["O", 0.8837, 0.415, 0.5632], ["Be", 0.9968, 0.1149, 0.6283], ["O", 0.0608, 0.5845, 0.5826], ["O", 0.8519, 0.9572, 0.9727], ["O", 0.8219, 0.6627, 0.7108], ["Be", 0.1702, 0.2503, 0.5338], ["O", 0.952, 0.8024, 0.8394], ["Be", 0.7023, 0.5786, 0.7885], ["Be", 0.0969, 0.2508, 0.7904], ["Be", 0.7038, 0.2753, 0.6988], ["Be", 0.35, 0.7104, 0.5409], ["O", 0.7505, 0.9436, 0.8559], ["O", 0.9615, 0.9586, 0.9052], ["Be", 0.8935, 0.2015, 0.8228], ["Be", 0.0949, 0.7145, 0.9115], ["Be", 0.8813, 0.6848, 0.8321], ["O", 0.1468, 0.9037, 0.8029], ["Be", 0.831, 0.4556, 0.8455], ["Be", 0.5883, 0.1829, 0.6206], ["O", 0.929, 0.5548, 0.8441], ["Be", 0.9268, 0.5408, 0.5824], ["Be", 0.6749, 0.3184, 0.8413], ["O", 0.2413, 0.7382, 0.5794], ["Be", 0.3336, 0.6427, 0.6082], ["Be", 0.7454, 0.802, 0.553], ["Be", 0.1182, 0.5447, 0.7593], ["Be", 0.2842, 0.9103, 0.8111], ["O", 0.7489, 0.1962, 0.8313], ["Be", 0.7068, 0.0943, 0.8693], ["Be", 0.6935, 0.9212, 0.8081], ["Be", 0.8931, 0.8516, 0.9382], ["O", 0.3552, 0.4068, 0.9796], ["Be", 0.7179, 0.6395, 0.6156], ["O", 0.7832, 0.1444, 0.9161], ["O", 0.3322, 0.0854, 0.6856], ["O", 0.4116, 0.348, 0.5546], ["Be", 0.374, 0.0685, 0.6386], ["Be", 0.2968, 0.7833, 0.8856], ["Be", 0.972, 0.6947, 0.6326], ["Be", 0.6335, 0.1423, 0.9359], ["O", 0.1697, 0.2866, 0.833], ["O", 0.5586, 0.1032, 0.7593], ["O", 0.3521, 0.0179, 0.7901], ["Be", 0.1749, 0.6123, 0.679], ["Be", 0.7057, 0.5882, 0.7021], ["Be", 0.4972, 0.2272, 0.7539], ["O", 0.9974, 0.4972, 0.7384], ["O", 0.4424, 0.4535, 0.4785], ["Be", 0.5065, 0.4705, 0.7413], ["Be", 0.6977, 0.6845, 0.9475], ["Be", 0.7866, 0.0061, 0.6033], ["O", 0.2836, 0.3201, 0.668], ["O", 0.1352, 0.5878, 0.8908], ["Be", 0.3553, 0.4424, 0.659], ["O", 0.1462, 0.0748, 0.8686], ["Be", 0.4999, 0.582, 0.6561], ["O", 0.3844, 0.8698, 0.9806], ["O", 0.5761, 0.3354, 0.7379], ["O", 0.2129, 0.6029, 0.7268], ["O", 0.5376, 0.2723, 0.9426], ["Be", 0.9042, 0.9369, 0.8561], ["O", 0.6978, 0.1113, 0.6019], ["O", 0.2426, 0.1823, 0.5693], ["O", 0.3426, 0.2124, 0.8887], ["O", 0.2492, 0.9542, 0.5392], ["Be", 0.4918, 0.2184, 0.8889], ["Be", 0.3264, 0.2202, 0.7004], ["O", 0.4708, 0.4535, 0.6267], ["O", 0.1567, 0.5983, 0.985], ["Be", 0.5111, 0.7312, 0.5879], ["O", 0.2496, 0.3026, 0.4934], ["O", 0.0443, 0.0403, 0.5818], ["O", 0.9496, 0.0449, 0.8168], ["Be", 0.2871, 0.3121, 0.8597], ["O", 0.3595, 0.6668, 0.905], ["Be", 0.7439, 0.3938, 0.5467], ["O", 0.0478, 0.7989, 0.5273], ["O", 0.0267, 0.8059, 0.6117], ["Be", 0.6775, 0.4742, 0.9127], ["O", 0.1008, 0.3625, 0.6116], ["Be", 0.9202, 0.3761, 0.7477], ["O", 0.9844, 0.7839, 0.7531], ["Be", 0.95, 0.603, 0.7096], ["O", 0.875, 0.3671, 0.983], ["O", 0.6649, 0.2975, 0.6452], ["Be", 0.4939, 0.8307, 0.8412], ["Be", 0.8464, 0.7375, 0.7536], ["O", 0.4195, 0.6011, 0.5618], ["Be", 0.373, 0.2334, 0.5795], ["O", 0.4337, 0.8358, 0.5612], ["O", 0.6251, 0.6288, 0.4663], ["Be", 0.3034, 0.8688, 0.5869], ["O", 0.429, 0.5228, 0.6988], ["Be", 0.505, 0.6681, 0.9067], ["Be", 0.9238, 0.8719, 0.5212], ["O", 0.3991, 0.5119, 0.7779], ["O", 0.7597, 0.9653, 0.7661], ["Be", 0.091, 0.7288, 0.5738], ["O", 0.962, 0.2843, 0.7831], ["Be", 0.3714, 0.3722, 0.5083], ["Be", 0.7737, 0.2188, 0.6231], ["O", 0.7916, 0.7879, 0.5024], ["O", 0.4465, 0.7005, 0.634], ["O", 0.7335, 0.1299, 0.6995], ["Be", 0.0723, 0.5482, 0.8479], ["Be", 0.0835, 0.0468, 0.7274], ["O", 0.5706, 0.7733, 0.8771], ["Be", 0.3905, 0.9309, 0.5262], ["O", 0.5588, 0.7044, 0.9586], ["Be", 0.6165, 0.4289, 0.6259], ["Be", 0.1413, 0.4949, 0.6083], ["Be", 0.9643, 0.924, 0.6025], ["Be", 0.165, 0.2713, 0.6453], ["O", 0.8571, 0.6238, 0.6144], ["O", 0.6569, 0.7317, 0.5829], ["O", 0.9092, 0.2271, 0.6176], ["Be", 0.6955, 0.4047, 0.7556], ["O", 0.6515, 0.5669, 0.6549], ["O", 0.7778, 0.3105, 0.5025], ["O", 0.9974, 0.1676, 0.9573], ["O", 0.7356, 0.544, 0.9538], ["O", 0.6309, 0.1425, 0.4637], ["Be", 0.2896, 0.1257, 0.7692], ["O", 0.4665, 0.9879, 0.4925], ["Be", 0.0858, 0.2092, 0.8655], ["O", 0.5581, 0.8942, 0.8029], ["O", 0.7734, 0.7785, 0.9221], ["Be", 0.2748, 0.5639, 0.8922], ["O", 0.231, 0.0271, 0.9423], ["O", 0.1692, 0.8276, 0.8992], ["Be", 0.0628, 0.8128, 0.71], ["Be", 0.9807, 0.3157, 0.5878], ["Be", 0.0997, 0.0331, 0.816], ["O", 0.6387, 0.4438, 0.5731], ["O", 0.5746, 0.1014, 0.8894], ["O", 0.0221, 0.243, 0.5353], ["O", 0.7637, 0.3865, 0.8852], ["Be", 0.8878, 0.0207, 0.7708], ["O", 0.9772, 0.4421, 0.4834], ["O", 0.7299, 0.4433, 0.807], ["Be", 0.1112, 0.9584, 0.9038], ["Be", 0.2998, 0.5019, 0.8128], ["Be", 0.4819, 0.4655, 0.5731], ["Be", 0.3426, 0.5639, 0.7358], ["O", 0.9609, 0.0079, 0.4988], ["Be", 0.0002, 0.0992, 0.5377], ["Be", 0.8396, 0.2622, 0.896], ["O", 0.1344, 0.6134, 0.4558], ["O", 0.1123, 0.1402, 0.6586], ["O", 0.2454, 0.551, 0.639], ["Be", 0.682, 0.066, 0.7414], ["O", 0.3562, 0.2384, 0.75], ["O", 0.9559, 0.2515, 0.8681], ["O", 0.9974, 0.7428, 0.9497], ["Be", 0.902, 0.0683, 0.9376], ["Be", 0.489, 0.0037, 0.7841], ["O", 0.4553, 0.1559, 0.6116], ["O", 0.1355, 0.9301, 0.7016], ["O", 0.1608, 0.5366, 0.8071], ["O", 0.6327, 0.0768, 0.9807], ["O", 0.3347, 0.454, 0.8618], ["Be", 0.0362, 0.8233, 0.7995], ["Be", 0.2062, 0.0189, 0.6678], ["Be", 0.691, 0.8384, 0.887], ["O", 0.7971, 0.3662, 0.7224], ["O", 0.1284, 0.1315, 0.4582], ["Be", 0.8552, 0.0603, 0.689], ["Be", 0.2611, 0.1058, 0.901], ["O", 0.945, 0.0537, 0.727], ["O", 0.3544, 0.831, 0.8432], ["O", 0.2726, 0.9775, 0.6196], ["O", 0.2842, 0.7607, 0.4953], ["Be", 0.4833, 0.4419, 0.8687], ["O", 0.5624, 0.5339, 0.8935], ["Be", 0.1795, 0.8416, 0.5207], ["O", 0.5358, 0.3209, 0.8524], ["O", 0.1442, 0.125, 0.769], ["O", 0.888, 0.0048, 0.6417], ["Be", 0.9267, 0.3505, 0.5151]]}, "structure_after_r2scan": {"lattice_angstrom": [[10.88, 0.0, 0.0], [0.0, 10.88, 0.0], [0.0, 0.0, 30.308]], "sites_fractional": [["Si", 0.0126, 0.028, 0.4477], ["Si", 0.2184, 0.2355, 0.4441], ["Si", 0.0211, 0.5112, 0.4434], ["Si", 0.23, 0.7136, 0.4456], ["Si", 0.5215, 0.0327, 0.4502], ["Si", 0.7239, 0.2436, 0.4536], ["Si", 0.5193, 0.5225, 0.4454], ["Si", 0.7254, 0.7267, 0.4549], ["Si", 0.1236, 0.3759, 0.3978], ["Si", 0.3768, 0.1322, 0.4053], ["Si", 0.1226, 0.8736, 0.4076], ["Si", 0.3809, 0.629, 0.401], ["Si", 0.6291, 0.3806, 0.4039], ["Si", 0.8684, 0.1356, 0.4065], ["Si", 0.627, 0.879, 0.4091], ["Si", 0.8719, 0.6289, 0.4071], ["Si", 0.9954, 0.2484, 0.3575], ["Si", 0.251, 0.0, 0.361], ["Si", 0.9972, 0.7518, 0.3604], ["Si", 0.2552, 0.5014, 0.3572], ["Si", 0.5012, 0.2546, 0.3592], ["Si", 0.751, 0.0002, 0.361], ["Si", 0.5051, 0.7586, 0.3592], ["Si", 0.7545, 0.5026, 0.3592], ["Si", 0.125, 0.125, 0.3141], ["Si", 0.375, 0.375, 0.3141], ["Si", 0.125, 0.625, 0.3141], ["Si", 0.375, 0.875, 0.3141], ["Si", 0.625, 0.125, 0.3141], ["Si", 0.875, 0.375, 0.3141], ["Si", 0.625, 0.625, 0.3141], ["Si", 0.875, 0.875, 0.3141], ["Si", 0.0, 0.0, 0.2692], ["Si", 0.25, 0.25, 0.2692], ["Si", 0.0, 0.5, 0.2692], ["Si", 0.25, 0.75, 0.2692], ["Si", 0.5, 0.0, 0.2692], ["Si", 0.75, 0.25, 0.2692], ["Si", 0.5, 0.5, 0.2692], ["Si", 0.75, 0.75, 0.2692], ["Si", 0.125, 0.375, 0.2244], ["Si", 0.375, 0.125, 0.2244], ["Si", 0.125, 0.875, 0.2244], ["Si", 0.375, 0.625, 0.2244], ["Si", 0.625, 0.375, 0.2244], ["Si", 0.875, 0.125, 0.2244], ["Si", 0.625, 0.875, 0.2244], ["Si", 0.875, 0.625, 0.2244], ["Si", 0.0, 0.25, 0.1795], ["Si", 0.25, 0.0, 0.1795], ["Si", 0.0, 0.75, 0.1795], ["Si", 0.25, 0.5, 0.1795], ["Si", 0.5, 0.25, 0.1795], ["Si", 0.75, 0.0, 0.1795], ["Si", 0.5, 0.75, 0.1795], ["Si", 0.75, 0.5, 0.1795], ["Si", 0.125, 0.125, 0.1346], ["Si", 0.375, 0.375, 0.1346], ["Si", 0.125, 0.625, 0.1346], ["Si", 0.375, 0.875, 0.1346], ["Si", 0.625, 0.125, 0.1346], ["Si", 0.875, 0.375, 0.1346], ["Si", 0.625, 0.625, 0.1346], ["Si", 0.875, 0.875, 0.1346], ["Si", 0.0031, 0.9962, 0.0882], ["Si", 0.2523, 0.2412, 0.0876], ["Si", 0.005, 0.4907, 0.0902], ["Si", 0.2484, 0.7532, 0.0902], ["Si", 0.499, 0.0031, 0.0873], ["Si", 0.7414, 0.2555, 0.0909], ["Si", 0.5037, 0.5009, 0.0902], ["Si", 0.7555, 0.7425, 0.0896], ["Si", 0.1173, 0.356, 0.0436], ["Si", 0.3772, 0.1284, 0.0359], ["Si", 0.1298, 0.8703, 0.0395], ["Si", 0.3762, 0.6265, 0.0486], ["Si", 0.618, 0.377, 0.0416], ["Si", 0.8646, 0.1245, 0.051], ["Si", 0.6236, 0.8631, 0.0474], ["Si", 0.8848, 0.6147, 0.0444], ["Si", 0.9644, 0.2472, 0.9994], ["Si", 0.2772, 0.9717, 0.9925], ["Si", 0.0447, 0.6981, 0.0005], ["Si", 0.2515, 0.4928, 0.0101], ["Si", 0.4639, 0.2975, 0.9915], ["Si", 0.7379, 0.0022, 0.0076], ["Si", 0.4799, 0.7633, 0.0015], ["Si", 0.7788, 0.47, 0.0012], ["O", 0.7663, 0.6781, 0.7969], ["Be", 0.1843, 0.036, 0.5776], ["O", 0.6217, 0.5365, 0.7454], ["O", 0.826, 0.9018, 0.5688], ["O", 0.0321, 0.6625, 0.6782], ["O", 0.8718, 0.4078, 0.563], ["Be", 0.9818, 0.1059, 0.6271], ["O", 0.0448, 0.5805, 0.5867], ["O", 0.8464, 0.951, 0.9743], ["O", 0.8101, 0.6453, 0.7113], ["Be", 0.1592, 0.2417, 0.5324], ["O", 0.9377, 0.7904, 0.8398], ["Be", 0.6897, 0.5637, 0.7891], ["Be", 0.0854, 0.2393, 0.7913], ["Be", 0.6934, 0.2621, 0.6982], ["Be", 0.3342, 0.6934, 0.541], ["O", 0.7385, 0.9338, 0.858], ["O", 0.9519, 0.948, 0.9061], ["Be", 0.8813, 0.1904, 0.8241], ["Be", 0.0853, 0.7027, 0.9133], ["Be", 0.8678, 0.6718, 0.8331], ["O", 0.1329, 0.8906, 0.804], ["Be", 0.82, 0.4418, 0.8461], ["Be", 0.5729, 0.1704, 0.6204], ["O", 0.9172, 0.5422, 0.8451], ["Be", 0.9117, 0.5319, 0.5827], ["Be", 0.6629, 0.305, 0.8423], ["O", 0.2293, 0.7282, 0.5804], ["Be", 0.3222, 0.6279, 0.6064], ["Be", 0.7356, 0.7959, 0.5533], ["Be", 0.1059, 0.5324, 0.7594], ["Be", 0.2709, 0.8942, 0.8114], ["O", 0.7368, 0.1834, 0.8322], ["Be", 0.6971, 0.0851, 0.8716], ["Be", 0.6802, 0.9148, 0.8105], ["Be", 0.884, 0.843, 0.9403], ["O", 0.3515, 0.4034, 0.9813], ["Be", 0.7046, 0.6313, 0.6165], ["O", 0.7754, 0.1361, 0.9176], ["O", 0.3129, 0.0743, 0.6865], ["O", 0.4071, 0.3286, 0.5538], ["Be", 0.3563, 0.0569, 0.6395], ["Be", 0.2857, 0.7691, 0.886], ["Be", 0.9672, 0.6783, 0.6296], ["Be", 0.6255, 0.136, 0.9381], ["O", 0.1593, 0.2745, 0.8341], ["O", 0.5428, 0.0899, 0.7592], ["O", 0.3383, 0.0034, 0.7911], ["Be", 0.1637, 0.6011, 0.6791], ["Be", 0.693, 0.5731, 0.7024], ["Be", 0.4817, 0.2142, 0.754], ["O", 0.9868, 0.4826, 0.7377], ["O", 0.4421, 0.4455, 0.4803], ["Be", 0.4932, 0.4575, 0.7414], ["Be", 0.6888, 0.6751, 0.9496], ["Be", 0.7737, 0.9957, 0.6037], ["O", 0.2667, 0.31, 0.6691], ["O", 0.1245, 0.5764, 0.8915], ["Be", 0.3406, 0.4304, 0.6588], ["O", 0.1362, 0.0633, 0.87], ["Be", 0.4873, 0.5689, 0.6555], ["O", 0.3816, 0.8647, 0.9817], ["O", 0.5613, 0.3223, 0.7388], ["O", 0.2007, 0.5917, 0.7272], ["O", 0.5306, 0.2666, 0.944], ["Be", 0.8918, 0.925, 0.8576], ["O", 0.6829, 0.0993, 0.6025], ["O", 0.2293, 0.1714, 0.5685], ["O", 0.3318, 0.2025, 0.8908], ["O", 0.2371, 0.9431, 0.5398], ["Be", 0.4816, 0.2085, 0.8914], ["Be", 0.3082, 0.209, 0.7011], ["O", 0.4571, 0.4406, 0.6267], ["O", 0.1526, 0.5946, 0.9865], ["Be", 0.5051, 0.7457, 0.5933], ["O", 0.2412, 0.2984, 0.4939], ["O", 0.0302, 0.0317, 0.5811], ["O", 0.9378, 0.0331, 0.8184], ["Be", 0.2772, 0.3002, 0.8605], ["O", 0.3487, 0.6548, 0.9067], ["Be", 0.732, 0.3873, 0.5455], ["O", 0.0382, 0.7901, 0.5275], ["O", 0.0153, 0.7984, 0.6122], ["Be", 0.6678, 0.4635, 0.9141], ["O", 0.087, 0.3538, 0.6111], ["Be", 0.9083, 0.363, 0.7478], ["O", 0.9729, 0.7682, 0.7535], ["Be", 0.9382, 0.5866, 0.7079], ["O", 0.8706, 0.3606, 0.983], ["O", 0.6509, 0.2857, 0.6454], ["Be", 0.4815, 0.8181, 0.8426], ["Be", 0.8368, 0.7179, 0.7541], ["O", 0.387, 0.5755, 0.5607], ["Be", 0.3619, 0.2164, 0.5778], ["O", 0.4216, 0.8277, 0.5629], ["O", 0.6193, 0.6229, 0.4677], ["Be", 0.2878, 0.8599, 0.5861], ["O", 0.4165, 0.5112, 0.699], ["Be", 0.4944, 0.6572, 0.9087], ["Be", 0.9142, 0.862, 0.5194], ["O", 0.3858, 0.4988, 0.778], ["O", 0.7451, 0.9586, 0.7685], ["Be", 0.0811, 0.7243, 0.5739], ["O", 0.9498, 0.2717, 0.7838], ["Be", 0.3662, 0.3624, 0.5079], ["Be", 0.7588, 0.2089, 0.6216], ["O", 0.7835, 0.7792, 0.5033], ["O", 0.4352, 0.6876, 0.6332], ["O", 0.7224, 0.1182, 0.7009], ["Be", 0.0607, 0.5357, 0.8488], ["Be", 0.0701, 0.0274, 0.7309], ["O", 0.5584, 0.7646, 0.8793], ["Be", 0.3797, 0.9183, 0.5254], ["O", 0.5495, 0.6933, 0.9603], ["Be", 0.6028, 0.4168, 0.6251], ["Be", 0.129, 0.4856, 0.6085], ["Be", 0.9514, 0.9144, 0.6016], ["Be", 0.1503, 0.2616, 0.6443], ["O", 0.8425, 0.6143, 0.6148], ["O", 0.6463, 0.732, 0.5859], ["O", 0.8941, 0.2183, 0.6163], ["Be", 0.6818, 0.3903, 0.756], ["O", 0.6379, 0.5557, 0.6552], ["O", 0.7696, 0.3056, 0.5019], ["O", 0.991, 0.1626, 0.9568], ["O", 0.7277, 0.5348, 0.9545], ["O", 0.624, 0.1363, 0.4661], ["Be", 0.2762, 0.1108, 0.7696], ["O", 0.4585, 0.9817, 0.4939], ["Be", 0.0755, 0.1984, 0.8672], ["O", 0.5455, 0.8851, 0.8052], ["O", 0.7621, 0.7722, 0.9247], ["Be", 0.2641, 0.5516, 0.8937], ["O", 0.2229, 0.0157, 0.9439], ["O", 0.1596, 0.8159, 0.9001], ["Be", 0.0485, 0.7979, 0.7096], ["Be", 0.9675, 0.3062, 0.5862], ["Be", 0.0875, 0.0203, 0.8179], ["O", 0.6275, 0.4352, 0.5735], ["O", 0.5655, 0.0922, 0.8921], ["O", 0.0096, 0.235, 0.5352], ["O", 0.7532, 0.3751, 0.8863], ["Be", 0.8739, 0.0105, 0.7727], ["O", 0.9738, 0.44, 0.4856], ["O", 0.7185, 0.4287, 0.8076], ["Be", 0.1009, 0.946, 0.9049], ["Be", 0.2872, 0.4904, 0.8135], ["Be", 0.4651, 0.4518, 0.5724], ["Be", 0.3298, 0.5514, 0.736], ["O", 0.952, 0.9989, 0.4981], ["Be", 0.9869, 0.091, 0.5369], ["Be", 0.833, 0.2543, 0.8987], ["O", 0.1312, 0.6067, 0.4576], ["O", 0.0965, 0.1317, 0.6571], ["O", 0.2336, 0.5391, 0.6394], ["Be", 0.6685, 0.0555, 0.7424], ["O", 0.3408, 0.2252, 0.7507], ["O", 0.9454, 0.2421, 0.8687], ["O", 0.989, 0.7346, 0.9513], ["Be", 0.8949, 0.0597, 0.939], ["Be", 0.4752, 0.9912, 0.785], ["O", 0.4393, 0.1427, 0.613], ["O", 0.1203, 0.9174, 0.702], ["O", 0.148, 0.5237, 0.8075], ["O", 0.6284, 0.0732, 0.9831], ["O", 0.3239, 0.4431, 0.8625], ["Be", 0.0229, 0.809, 0.8], ["Be", 0.1867, 0.0092, 0.6676], ["Be", 0.6785, 0.8303, 0.8896], ["O", 0.7841, 0.3537, 0.7228], ["O", 0.1227, 0.126, 0.4607], ["Be", 0.8444, 0.0481, 0.6899], ["Be", 0.251, 0.0945, 0.9029], ["O", 0.9323, 0.0393, 0.7288], ["O", 0.3417, 0.8123, 0.8426], ["O", 0.256, 0.9668, 0.6199], ["O", 0.2778, 0.7548, 0.4958], ["Be", 0.473, 0.4316, 0.8697], ["O", 0.5526, 0.5233, 0.8946], ["Be", 0.1678, 0.8349, 0.5181], ["O", 0.5242, 0.3096, 0.8538], ["O", 0.1314, 0.1112, 0.7707], ["O", 0.8752, 0.9961, 0.6421], ["Be", 0.9162, 0.3445, 0.514]]}, "definitions": "The barrier for holes is the channel's valence edge less the insulator's, and that for electrons is the insulator's conduction edge less the channel's. By our own rule, the glass's valence edge passes over one filled level for every 20 anions, which in oxides usually puts it 0.2 to 0.7 eV under the highest, and with nitrogen can put it further. Its conduction edge passes over up to as many empty levels that are spread over fewer than ten atoms.", "run_times": ["r²SCAN and HSE06 on the channel's crystal in our DFT code (8 atoms): 26 s on 16 vCPUs (Intel Xeon).", "melt, quench and vibrations of the glass with PET-MAD, 6 runs (152 atoms): 3,662 to 5,825 s each on 4 vCPUs (AMD EPYC).", "r²SCAN relaxation of the glass in our DFT code, 6 runs (152 atoms): 61 to 230 s each on 16 vCPUs (AMD EPYC, Intel Xeon).", "levels of the glass in our DFT code, once with HSE06 and twice with dielectric-dependent PBE0, 6 runs (152 atoms): 126 to 235 s each on 16 vCPUs (AMD EPYC, Intel Xeon).", "melt and quench of the insulator on the channel with PET-MAD, 10 runs (272 atoms): 765 to 1,690 s each on 16 vCPUs (AMD EPYC, Intel Xeon).", "r²SCAN relaxation of the stack in our DFT code, 10 runs (272 atoms): 64 to 218 s each on 16 vCPUs (AMD EPYC)."]}